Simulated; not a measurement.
{"formula": "BaMoF7", "space_group": "P2_1/m", "property": "infrared spectrum", "method": {"name": "r²SCAN+U (U = 2.7 eV on Mo), from the harmonic vibrations at Γ and the Born charges, with those charges from Berry phases, and with the electronic permittivity in HSE06", "program": "dft", "known_error": "In our tests of r²SCAN on 200 measured infrared and Raman lines of 41 crystals, half of the frequencies were within 1.6% and nine in ten within 7%, soft ones worst, but no intensity was compared with a measurement; none of those tests was on a magnet."}, "notes": ["In our tests HSE06's electronic permittivity was 5% below the measured one in MnO, and 7 to 25% below PBEsol+U's in four oxides.", "By symmetry, the optical modes are 16Ag + 11Bg, seen in Raman spectra alone; and 10Au + 14Bu, seen in infrared spectra alone.", "Only a few kinds of bond are examined in naming a mode's motion, so it may also stretch others.", "The lines are at their harmonic, transverse frequencies, and a negative one is imaginary. Stability away from Γ wasn't calculated. Intensities are areas, averaged over directions and for a mole of the formula as it's written. A relative one has the largest as 100, and is null where symmetry forbids the line. Brackets give the direction of the field that is absorbed. Only the main shares of the kinetic energy are given.", "The remaining notes are on the crystal's structure and ground state.", "The gap in r²SCAN+U may be too narrow, but a U on Mo or W can also open a gap in a crystal that is really a metal.", "r²SCAN+U can choose the wrong magnetic order, or give one to a crystal that really has none.", "A U can give moments to a compound with one d electron that really has none, as it does the metal SrVO₃, and VO₂, whose ions really pair."], "caution": "Some of these results are doubtful; see the notes after them.", "structure": {"cell": {"a": 5.006, "b": 7.483, "c": 6.909, "beta": 94.16}, "sites": [["Ba", "2e", 0.0351, 0.25, 0.3015], ["Mo", "2e", 0.4556, 0.25, 0.776], ["F", "2e", 0.1513, 0.25, 0.9329], ["F", "2e", 0.5789, 0.25, 0.5125], ["F", "2e", 0.6144, 0.25, 0.0428], ["F", "4f", 0.1984, 0.0802, 0.6439], ["F", "4f", 0.3272, 0.5408, 0.2062]], "relaxed_in": "r²SCAN+U (U = 2.7 eV on Mo)", "starting_structure": "a guess, made by putting other elements into another crystal's structure, and relaxing or resizing it with learned potentials"}, "values": {"infrared_active_lines": 24, "strongest_line_cm-1": null, "as_calculated_for_the_unstable_structure": {"strongest_line_cm-1": 521, "its_intensity_km_per_mol": 720, "total_intensity_km_per_mol": 2820, "highest_polar_longitudinal_frequency_cm-1": 667, "lines": [{"frequency_cm-1": -41, "symmetry": "Bg", "relative_intensity": null, "raman_active": true, "kinetic_energy": "F 100%", "motion": "bends MoF₇ groups"}, {"frequency_cm-1": -36, "symmetry": "Au (∥ b)", "relative_intensity": 0, "raman_active": false, "kinetic_energy": "F 94%", "motion": "bends MoF₇ groups"}, {"frequency_cm-1": 52, "symmetry": "Ag", "relative_intensity": null, "raman_active": true, "kinetic_energy": "Ba 41%, F 33%, Mo 27%", "motion": "shifts MoF₇ groups"}, {"frequency_cm-1": 61, "symmetry": "Bg", "relative_intensity": null, "raman_active": true, "kinetic_energy": "F 67%, Ba 18%, Mo 15%"}, {"frequency_cm-1": 69, "symmetry": "Bg", "relative_intensity": null, "raman_active": true, "kinetic_energy": "F 48%, Ba 39%"}, {"frequency_cm-1": 72, "symmetry": "Ag", "relative_intensity": null, "raman_active": true, "kinetic_energy": "Ba 61%, F 32%"}, {"frequency_cm-1": 72, "symmetry": "Au (∥ b)", "relative_intensity": 8, "raman_active": false, "kinetic_energy": "F 77%, Ba 21%", "motion": "turns MoF₇ groups"}, {"frequency_cm-1": 73, "symmetry": "Bu (⊥ b)", "relative_intensity": 4, "raman_active": false, "kinetic_energy": "F 76%, Ba 20%", "motion": "turns MoF₇ groups"}, {"frequency_cm-1": 80, "symmetry": "Ag", "relative_intensity": null, "raman_active": true, "kinetic_energy": "F 59%, Mo 33%", "motion": "shifts MoF₇ groups"}, {"frequency_cm-1": 87, "symmetry": "Ag", "relative_intensity": null, "raman_active": true, "kinetic_energy": "F 50%, Ba 46%"}, {"frequency_cm-1": 100, "symmetry": "Bu (⊥ b)", "relative_intensity": 15, "raman_active": false, "kinetic_energy": "Ba 56%, F 34%"}, {"frequency_cm-1": 103, "symmetry": "Ag", "relative_intensity": null, "raman_active": true, "kinetic_energy": "F 94%", "motion": "bends MoF₇ groups"}, {"frequency_cm-1": 105, "symmetry": "Au (∥ b)", "relative_intensity": 0, "raman_active": false, "kinetic_energy": "F 100%", "motion": "turns MoF₇ groups"}, {"frequency_cm-1": 113, "symmetry": "Bg", "relative_intensity": null, "raman_active": true, "kinetic_energy": "F 76%, Ba 20%"}, {"frequency_cm-1": 125, "symmetry": "Bg", "relative_intensity": null, "raman_active": true, "kinetic_energy": "F 64%, Ba 18%, Mo 18%"}, {"frequency_cm-1": 132, "symmetry": "Au (∥ b)", "relative_intensity": 12, "raman_active": false, "kinetic_energy": "F 57%, Ba 36%"}, {"frequency_cm-1": 139, "symmetry": "Bu (⊥ b)", "relative_intensity": 2, "raman_active": false, "kinetic_energy": "F 86%", "motion": "bends MoF₇ groups"}, {"frequency_cm-1": 150, "symmetry": "Bu (⊥ b)", "relative_intensity": 16, "raman_active": false, "kinetic_energy": "F 57%, Ba 37%"}, {"frequency_cm-1": 152, "symmetry": "Ag", "relative_intensity": null, "raman_active": true, "kinetic_energy": "F 52%, Ba 40%"}, {"frequency_cm-1": 199, "symmetry": "Au (∥ b)", "relative_intensity": 12, "raman_active": false, "kinetic_energy": "F 76%, Mo 23%", "motion": "bends MoF₇ groups"}, {"frequency_cm-1": 221, "symmetry": "Bg", "relative_intensity": null, "raman_active": true, "kinetic_energy": "F 90%", "motion": "bends MoF₇ groups"}, {"frequency_cm-1": 249, "symmetry": "Bg", "relative_intensity": null, "raman_active": true, "kinetic_energy": "F 98%", "motion": "bends MoF₇ groups"}, {"frequency_cm-1": 260, "symmetry": "Au (∥ b)", "relative_intensity": 0, "raman_active": false, "kinetic_energy": "F 100%", "motion": "bends MoF₇ groups"}, {"frequency_cm-1": 271, "symmetry": "Ag", "relative_intensity": null, "raman_active": true, "kinetic_energy": "F 96%", "motion": "bends MoF₇ groups"}, {"frequency_cm-1": 281, "symmetry": "Bu (⊥ b)", "relative_intensity": 2, "raman_active": false, "kinetic_energy": "F 90%", "motion": "bends MoF₇ groups"}, {"frequency_cm-1": 295, "symmetry": "Ag", "relative_intensity": null, "raman_active": true, "kinetic_energy": "F 90%", "motion": "bends MoF₇ groups"}, {"frequency_cm-1": 309, "symmetry": "Bu (⊥ b)", "relative_intensity": 5, "raman_active": false, "kinetic_energy": "F 79%, Mo 20%", "motion": "bends MoF₇ groups"}, {"frequency_cm-1": 313, "symmetry": "Au (∥ b)", "relative_intensity": 0, "raman_active": false, "kinetic_energy": "F 100%", "motion": "bends MoF₇ groups"}, {"frequency_cm-1": 315, "symmetry": "Bg", "relative_intensity": null, "raman_active": true, "kinetic_energy": "F 100%", "motion": "bends MoF₇ groups"}, {"frequency_cm-1": 325, "symmetry": "Ag", "relative_intensity": null, "raman_active": true, "kinetic_energy": "F 84%, Mo 16%", "motion": "bends MoF₇ groups"}, {"frequency_cm-1": 330, "symmetry": "Bu (⊥ b)", "relative_intensity": 2, "raman_active": false, "kinetic_energy": "F 97%", "motion": "bends MoF₇ groups"}, {"frequency_cm-1": 332, "symmetry": "Au (∥ b)", "relative_intensity": 0, "raman_active": false, "kinetic_energy": "F 86%", "motion": "bends MoF₇ groups"}, {"frequency_cm-1": 335, "symmetry": "Bu (⊥ b)", "relative_intensity": 11, "raman_active": false, "kinetic_energy": "F 71%, Mo 28%", "motion": "bends MoF₇ groups"}, {"frequency_cm-1": 344, "symmetry": "Bg", "relative_intensity": null, "raman_active": true, "kinetic_energy": "F 88%", "motion": "bends MoF₇ groups"}, {"frequency_cm-1": 345, "symmetry": "Ag", "relative_intensity": null, "raman_active": true, "kinetic_energy": "F 75%, Mo 25%", "motion": "bends MoF₇ groups"}, {"frequency_cm-1": 385, "symmetry": "Bu (⊥ b)", "relative_intensity": 4, "raman_active": false, "kinetic_energy": "F 95%", "motion": "bends MoF₇ groups"}, {"frequency_cm-1": 386, "symmetry": "Ag", "relative_intensity": null, "raman_active": true, "kinetic_energy": "F 98%", "motion": "bends MoF₇ groups"}, {"frequency_cm-1": 414, "symmetry": "Au (∥ b)", "relative_intensity": 14, "raman_active": false, "kinetic_energy": "F 96%", "motion": "stretches Mo–F antisymmetrically"}, {"frequency_cm-1": 414, "symmetry": "Bu (⊥ b)", "relative_intensity": 2, "raman_active": false, "kinetic_energy": "F 100%", "motion": "stretches Mo–F antisymmetrically"}, {"frequency_cm-1": 418, "symmetry": "Ag", "relative_intensity": null, "raman_active": true, "kinetic_energy": "F 99%", "motion": "stretches Mo–F antisymmetrically"}, {"frequency_cm-1": 436, "symmetry": "Bg", "relative_intensity": null, "raman_active": true, "kinetic_energy": "F 98%", "motion": "stretches Mo–F antisymmetrically"}, {"frequency_cm-1": 470, "symmetry": "Ag", "relative_intensity": null, "raman_active": true, "kinetic_energy": "F 98%", "motion": "stretches Mo–F antisymmetrically"}, {"frequency_cm-1": 495, "symmetry": "Bu (⊥ b)", "relative_intensity": 22, "raman_active": false, "kinetic_energy": "F 94%", "motion": "stretches Mo–F antisymmetrically"}, {"frequency_cm-1": 521, "symmetry": "Bu (⊥ b)", "relative_intensity": 100, "raman_active": false, "kinetic_energy": "F 70%, Mo 29%", "motion": "stretches Mo–F antisymmetrically"}, {"frequency_cm-1": 545, "symmetry": "Ag", "relative_intensity": null, "raman_active": true, "kinetic_energy": "F 67%, Mo 32%", "motion": "stretches Mo–F antisymmetrically"}, {"frequency_cm-1": 557, "symmetry": "Ag", "relative_intensity": null, "raman_active": true, "kinetic_energy": "F 75%, Mo 25%", "motion": "stretches Mo–F antisymmetrically"}, {"frequency_cm-1": 569, "symmetry": "Au (∥ b)", "relative_intensity": 83, "raman_active": false, "kinetic_energy": "F 77%, Mo 23%", "motion": "stretches Mo–F antisymmetrically"}, {"frequency_cm-1": 574, "symmetry": "Bu (⊥ b)", "relative_intensity": 69, "raman_active": false, "kinetic_energy": "F 79%, Mo 21%", "motion": "stretches Mo–F antisymmetrically"}, {"frequency_cm-1": 593, "symmetry": "Bg", "relative_intensity": null, "raman_active": true, "kinetic_energy": "F 72%, Mo 28%", "motion": "stretches Mo–F antisymmetrically"}, {"frequency_cm-1": 632, "symmetry": "Bu (⊥ b)", "relative_intensity": 7, "raman_active": false, "kinetic_energy": "F 99%", "motion": "stretches Mo–F symmetrically"}, {"frequency_cm-1": 633, "symmetry": "Ag", "relative_intensity": null, "raman_active": true, "kinetic_energy": "F 100%", "motion": "stretches Mo–F symmetrically"}]}}, "ground_state": {"method": "r²SCAN+U", "program": "dft", "energy_above_hull_meV_per_atom": 0, "magnetic_order": "ferromagnetic", "kind_of_order_is_decided_in_this_method": false}, "notes_on_the_results": {"notes": ["The second strongest line, at 569 cm⁻¹, is 83% as strong as the strongest, so a small error could make them change places. No line or strength counts as a value, since the structure is unstable.", "The Born charges, as means over directions and each element's atoms, are 2.96 for Ba, 4.86 for Mo and −1.12 for F. A line's dipole needn't follow from the mean Born charges, since their principal values run from −2.20 to −0.46 for F.", "An imaginary frequency means that in r²SCAN+U the crystal would distort along that vibration. Moving the atoms along the vibration at 41i cm⁻¹ would lower the space group to P-1.", "The remaining notes are on the crystal's structure and ground state.", "Learned potentials relaxed some other structures of this formula and put them higher, and DFT didn't calculate them, so one may still be lower.", "The magnetic order is undecided, since the lowest states are too close to rank with confidence.", "The gap depends on the order: in r²SCAN+U and on the same k-points, another state, with opposed spins and no net moment, has a gap that is 0.06 eV wider."]}, "run_times": {"this_property": ["r²SCAN+U finite-difference Γ-point phonons with their ground state (18 atoms, 60 k-points, spin-polarised): 7.4 min on 16 vCPUs (Intel Xeon).", "r²SCAN+U single point with Berry-phase polarisation, 33 runs (18 atoms, 120 k-points, spin-polarised): 13 to 59 s each on 16 vCPUs, summing to 15 min.", "HSE06 single point (18 atoms, 20 k-points, spin-polarised): 2.4 min on 16 vCPUs (Intel Xeon).", "HSE06 DFPT permittivity and Born charges with their ground state (18 atoms, 20 k-points, further k-points of its own for the field's response, spin-polarised): 13 min on 32 vCPUs (Intel Xeon).", "Together these used 13 vCPU-hours."]}}